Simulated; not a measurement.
{"formula": "UPdGa", "space_group": "P-62m", "property": "magnetic ground state among collinear orders", "method": {"name": "r²SCAN", "program": "dft", "known_error": "On compounds of Ce, Yb and the actinides in our tests, it told rightly whether a magnet has a net moment or is an antiferromagnet in 29 of 41, and gave moments to 30 of 43 that have no magnetic order."}, "notes": ["The moments are spins alone, and a site's is that within a sphere whose radius is about 0.4 of its atom's shortest bond.", "A label such as Pd1 counts that element's sites, in the structure's order.", "The values with spin–orbit coupling rest on a further run, with no atom moved and the spins started along c. All the others leave it out.", "A real form can lie above another if it is made at high pressure or temperature. DFT can also misrank two forms, as r²SCAN puts rutile above anatase, and hcp Co above bcc.", "A partly filled 5f shell has several states in r²SCAN, and a calculation can end in one that is up to 0.1 eV per atom above the lowest, with another gap and another ranking of the magnetic orders. In our tests, r²SCAN's volumes for metals with moments on uranium ran from 4% too small to 7% too large.", "The moments on uranium are the spins alone, without the orbital moment, which opposes the spin and is usually as large or larger. The real moments on uranium, and their order, may be quite different, and in many such metals they vanish.", "DFT can miss strong correlation in the 5f bands of uranium, so the real states at the Fermi level may be quite different.", "r²SCAN can give a metal moments that are too large, or that the real one lacks, and can choose the wrong order."], "caution": "Some of these results are doubtful; see the notes after them.", "values": {"magnetic_order": "antiferromagnetic", "kind_of_order_is_decided_in_this_method": true, "net_moment_μB_per_formula_unit": 0.0, "site_moments_μB": {"U": [2.34, -2.34, 2.31, -2.31], "Pd1": [0.04, -0.04]}, "with_spin_orbit": {"sizes_of_spin_moments_μB": {"U": 2.14}}, "without_it_on_the_same_k_points": {"sizes_of_spin_moments_μB": {"U": 2.33}}, "list_of_orders": [{"order": "parallel spins", "energy_meV_per_magnetic_atom": 0}, {"order": "the ground state's order (spins opposed in 2/3 of the U–U pairs at 3.61 Å, all at 4.16 Å, 2/3 at 5.25 Å and none at 6.92 Å)", "energy_meV_per_magnetic_atom": 2.9}, {"order": "spins opposed in none of the U–U pairs at 3.61 Å, half at 4.16 Å, none at 5.25 Å and none at 6.92 Å", "energy_meV_per_magnetic_atom": 7.5}, {"order": "spins opposed in 2/3 of the U–U pairs at 3.61 Å, all at 4.16 Å, 2/3 at 5.25 Å and 2/3 at 6.92 Å", "energy_meV_per_magnetic_atom": 10.7}]}, "structure": {"cell": {"a": 7.096, "c": 4.112}, "sites": [["U", "3f", 0.4217, 0, 0], ["Pd", "1a", 0, 0, 0], ["Pd", "2d", "1/3", "2/3", 0.5], ["Ga", "3g", 0.7624, 0, 0.5]], "relaxed_in": "r²SCAN", "starting_structure": "a calculated one from the Materials Project"}, "ground_state": {"method": "r²SCAN", "program": "dft", "energy_above_hull_meV_per_atom": 28}, "notes_on_the_results": {"notes": ["By their coarse meshes of k-points, the list's energies can be several meV off.", "The crystal lies 28 meV per atom above another structure of this formula, one from Alexandria in space group P6_3/mmc.", "Spins are opposed in 2/3 of the U–U pairs at 3.68 Å and in all at 4.11 Å.", "This is the lowest state found from 11 collinear starts. The list's distances and energies, per U, are from rougher runs with fewer k-points, on the structure relaxed from parallel spins. With the two compared states relaxed and with the full k-points, this state lies 10.5 meV per U below parallel spins. The list leaves out further states, from +17.8 up.", "In its magnetic order, a distortion shifts atoms by up to 0.03 Å, which is averaged out in the structure that is given."]}}